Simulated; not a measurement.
{"formula": "Sc5Co2Ga", "space_group": "I4/mcm", "property": "relaxed structure and formation energy", "method": {"name": "r²SCAN", "program": "dft", "known_error": "On magnetic metals in our tests, it missed measured formation enthalpies by 0.08 eV per atom and volumes by 2% on average. Its competing phases and elements may have used any of our builds. Put on one zero, their energies agreed within 0.13 meV per atom in nine of ten, but about one magnetic run in fifty ended in another state."}, "notes": ["DFT took every step of the relaxation. No distortion of lower symmetry was looked for, except any that an order of spins or orbitals brings, so the crystal may be unstable against one.", "The hull is built from a list of measured and predicted phases of these elements, in the same method. Most of those were relaxed by a learned potential and then loosely by DFT, which in a few left the potential's cell as it was.", "In our tests the cohesive energies of 22 transition metals missed by 0.4 eV per atom on average, and a compound carries its elements' errors in proportion.", "The states at the Fermi level are averaged over about 0.1 eV.", "A label such as Sc1 counts that element's sites, in the structure's order.", "The formation energy is relative to hcp Sc (ferromagnetic in r²SCAN, unlike the real metal; the moments lower that metal by about 40 meV per Sc atom), ferromagnetic fcc Co (lower in r²SCAN than its usual form) and α-Ga.", "r²SCAN puts the magnetic metals Cr, Fe and Co too low in energy beside many of their compounds, so one that has been made can seem unstable, most of all where that element is among its competing phases. In our tests, the formation energies of CoSb, Co₂P, Zr₂Co, HfCo₂, FeGe, FeSi and Cr₃Si lay about 0.1 to 0.2 eV per atom above measured ones, but those of Pt's alloys with Cr or Fe (CrPt₃, FePt, FePt₃ and Fe₃Pt) lay about as far below.", "r²SCAN can give a metal moments that are too large, or that the real one lacks, and can choose the wrong order."], "caution": "Some of these results are doubtful; see the notes after them.", "structure": {"cell": {"a": 7.033, "c": 12.201}, "sites": [["Sc", "4c", 0, 0, 0], ["Sc", "16l", 0.161, 0.661, 0.139], ["Co", "8h", 0.3673, 0.8673, 0], ["Ga", "4a", 0, 0, 0.25]], "relaxed_in": "r²SCAN", "before_relaxation": {"source": "a calculated one from the Alexandria database", "space_group": "I4/mcm", "cell": {"a": 7.013, "c": 12.311}, "sites": [["Sc", "4c", 0, 0, 0], ["Sc", "16l", 0.1626, 0.6626, 0.1386], ["Co", "8h", 0.3686, 0.8686, 0], ["Ga", "4a", 0, 0, 0.25]]}}, "values": {"formation_energy_eV_per_atom": -0.283, "energy_above_hull_meV_per_atom": 89, "cohesive_energy_eV_per_atom": 4.34, "band_gap_eV": 0.0, "states_at_fermi_level_per_eV_per_atom": 0.78, "unenhanced_sommerfeld_coefficient_mJ_per_K2_per_mol_of_atoms": 1.84, "density_g_per_cm3": 4.54, "volume_Å3_per_atom": 18.86, "magnetic_order": "antiferromagnetic", "kind_of_order_is_decided_in_this_method": true, "net_moment_μB_per_formula_unit": 0.0, "dimensions_of_bonding": 3, "is_polar": false, "nearest_neighbours_Å": {"Co–Co": 2.64, "Sc–Co": 2.66, "Sc–Ga": 2.97}, "neighbours": {"Sc1": "4 Co at 2.75 Å, 2 Ga at 3.05 Å and 8 Sc at 3.14 Å", "Sc2": "3 Co (1 at 2.66 and 2 at 2.68 Å), 2 Ga at 2.97 Å and 7 Sc at 3.14 to 3.53 Å", "Co": "1 Co at 2.64 Å and 8 Sc (2 at 2.66, 4 at 2.68 and 2 at 2.75 Å)", "Ga": "10 Sc (8 at 2.97 and 2 at 3.05 Å)"}, "lowest_mixture_of_other_formulas": [{"formula": "Sc8CoGa3", "space_group": "P6_3mc", "share_of_atoms": 0.5, "formation_energy_eV_per_atom": -0.498, "structure_is_by_analogy": true}, {"formula": "ScCo", "space_group": "Pm-3m", "share_of_atoms": 0.417, "formation_energy_eV_per_atom": -0.295, "structure_is_from": "the Materials Project"}, {"formula": "Sc", "share_of_atoms": 0.083}], "energy_above_that_mixture_meV_per_atom": 89, "lower_form_from_a_second_start": {"space_group": "I4/mcm", "cell": {"a": 6.707, "c": 13.782}, "sites": [["Sc", "4c", 0, 0, 0], ["Sc", "16l", 0.1783, 0.6783, 0.1389], ["Co", "8h", 0.3855, 0.8855, 0], ["Ga", "4a", 0, 0, 0.25]]}}, "notes_on_the_results": {"notes": ["Started from a learned potential's guess instead, DFT relaxes the crystal into another form, with space group I4/mcm and 19.38 Å³ per atom, which is 9 meV per atom lower. That form is antiferromagnetic, with moments of up to 1.03 μB within atomic spheres.", "Neighbours in that form: Sc1 has 4 Co at 2.70 Å, 8 Sc at 3.12 Å and 2 Ga at 3.45 Å. Sc2 has 3 Co (1 at 2.74 and 2 at 2.78 Å), 2 Ga at 2.90 Å and 8 Sc at 3.12 to 3.49 Å. Co has 1 Co at 2.17 Å and 8 Sc (2 at 2.70, 2 at 2.74 and 4 at 2.78 Å). Ga has 10 Sc (8 at 2.90 and 2 at 3.45 Å).", "The other values and the later notes are of the crystal, and not of that form.", "Another structure of this formula, one from Alexandria in space group I4/mcm too, with much the same sites but 2% larger in volume, lies 8 meV per atom below the crystal. That structure has a formation energy of −0.291 eV per atom and 19.3 Å³ per atom, and is listed with 16 atoms in its primitive cell. On its own mesh of k-points, that structure's gap is zero in r²SCAN.", "In its magnetic order, a distortion strains the crystal by up to 0.5% and shifts atoms by up to 0.04 Å, which is averaged out in the structure that is given."]}, "run_times": {"relaxation_and_ground_state": ["The learned potential PET-OMat, first guess at the structure, which DFT may not use (16 atoms): 9 s on 4 vCPUs (AMD EPYC).", "r²SCAN single point, 7 runs (16 atoms): from 17 s (147 k-points, light settings) to 56 s (147 k-points, spin-polarised, light settings) on 4 vCPUs (AMD EPYC), summing to 3.6 min.", "r²SCAN single point, 22 runs (spin-polarised): from 14 s (16 atoms, 147 k-points, light settings) to 3.2 min (32 atoms, 144 k-points) on 16 vCPUs, summing to 21 min.", "r²SCAN relaxation, 5 runs (spin-polarised): from 16 s (16 atoms, 75 k-points, 4 steps) to 2.3 min (32 atoms, 60 k-points, 7 steps) on 16 vCPUs (AMD EPYC), summing to 5.5 min.", "r²SCAN single point, 2 runs (32 atoms, 72 k-points, spin-polarised, light settings): 73 s to 3.0 min each on 16 vCPUs (AMD EPYC).", "r²SCAN single point with band energies (32 atoms, 144 k-points, bands at 102 k-points, spin-polarised): 2.0 min on 16 vCPUs (AMD EPYC).", "Together these used 8.9 vCPU-hours."]}}